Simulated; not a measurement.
{"material": "amorphous La₀.₉Ca₀.₁O₁.₄₅ on Si", "family": "amorphous insulators on silicon, germanium and other cubic channels", "design": {"channel": "Si", "host": "La", "guest": "Ca", "share": 0.1, "nitrogen": 0}, "what": "one periodic stack of amorphous La₀.₉Ca₀.₁O₁.₄₅ and Si(001), with two interfaces", "formula": "Ca4La36O74Si88", "method": "A stack is periodic, with two abrupt interfaces on Si(001), and has no native oxide, interlayer, hydrogen or fixed charge. The insulator has just enough extra anions to take the electrons of the faces' cut bonds. The insulator was melted and quenched between the faces by the learned potential PET-MAD, with every mass set to 25 u, under restraints that keep the channel whole, its back bonds free of anions, the anions apart and the film unpolarised. Then r²SCAN relaxed it for up to about eight steps at one k-point, with the channel's inner planes held, and lined up the two sides by the potentials at their atoms. The insulator's edges are medians over 6 cells of the glass alone, which PET-MAD quenched and r²SCAN relaxed. They are from PBE0 with 1/ε∞ of exact exchange, in one snapshot of PET-MAD's zero-point and 300 K vibrations. The channel's edges are HSE06's at r²SCAN's lattice, with the valence edge raised as spin–orbit coupling raises r²SCAN's. The code is our DFT code, but for the channel's lattice and spin–orbit shift and the glass's ε∞, which are VASP's.", "check_against_measurements": {"summary": "This method failed its check, against internal photoemission from one group on 12 channels and photoemission from seven groups on silicon. Between channels, a change in the insulator's conduction edge over the channel's valence edge was 0.68 eV off (root mean square), where 0.5 was allowed and predicting no change gives 0.70. A change of insulator was 0.69 eV off for electrons, against 0.64, and 0.87 for holes, against 0.92. Without silica, both were about twice as far off as predicting no change. Against internal photoemission, the conduction edges of insulators other than silica lay 0.5 eV too low on silicon, on average, and 0.5 eV too high on germanium. Barriers for holes were 0.7 eV too high on average, and Al₂O₃'s and HfO₂'s on silicon 0.9 to 2.3 eV too high. Nine of the alloy channels weren't compared, SiGe among them. The channel's gap, which the barrier for electrons subtracts, is unchecked, as are the density, the permittivity and the bonds.", "properties": {}}, "caveats": ["The potential feels no long-range field, and it sets where the ions near the interface end up, and so the interface's dipole. Melting eight pairs again in r²SCAN moved their mean barriers by up to 0.7 eV, and the standard errors leave that out.", "A stack has a gap if r²SCAN gives it over 0.3 eV at its one k-point. The others are averaged in, and the mean is unsound if they are the majority.", "By our own rule, a cell is partly crystallised if its cations' strongest Bragg peak is over half a perfect crystal's. Glassy ones have 0.15 to 0.4 of it, and some lie between.", "The hybrid's gaps of these glasses can miss those of real films by about 2 eV either way. Silica's is 9.9 eV against a measured 8.9 (Afanas'ev and Stesmans, 2000)."], "against_photoemission": "This very pair wasn't compared. In the check's AlLaO₃ on Si, the insulator's conduction edge over the channel's valence edge is within 0.1 eV of one group's measured value, and the barrier for holes is 0.36 eV above what follows from that group's gap of the insulator. In the check's LaLuO₃ on Si, the insulator's conduction edge over the channel's valence edge is 0.12 eV below one group's measured value, and the barrier for holes is 0.21 eV above what follows from that group's gap of the insulator. In the check's LaScO₃ on Si, the insulator's conduction edge over the channel's valence edge is 0.18 eV below one group's measured value, and the barrier for holes is within 0.1 eV of what follows from that group's gap of the insulator. This design may miss by another amount.", "this_stack": {"electron_barrier_ev": 1.651, "hole_barrier_ev": 2.0, "r2scan_gap_at_one_k_point_ev": 1.223}, "mean_of_all_stacks": {"electron_barrier_ev": 1.437, "hole_barrier_ev": 2.209, "percent_with_a_gap": 100.0}, "partly_crystallised": false, "strongest_bragg_peak_of_the_cations": 0.361, "mean_atom_of_the_channel_faces": {"bonds_to_insulator_anions": 2.0, "bonds_to_insulator_cations": 0.0, "bonds_along_the_face": 0.0, "share_with_under_four_bonds": 0.0}, "largest_force_left_ev_angstrom": 0.175, "quench_ps": 13.8, "structure_from_learned_potential": {"lattice_angstrom": [[10.88, 0.0, 0.0], [0.0, 10.88, 0.0], [0.0, 0.0, 32.151]], "sites_fractional": [["Si", 0.99, 0.9824, 0.4217], ["Si", 0.2877, 0.2707, 0.4269], ["Si", 0.988, 0.4871, 0.4255], ["Si", 0.2789, 0.7693, 0.4235], ["Si", 0.4804, 0.9902, 0.4197], ["Si", 0.7859, 0.2679, 0.4227], ["Si", 0.5061, 0.4788, 0.4204], ["Si", 0.7742, 0.7718, 0.4267], ["Si", 0.1346, 0.3764, 0.3862], ["Si", 0.374, 0.1297, 0.3786], ["Si", 0.1318, 0.8709, 0.3812], ["Si", 0.3871, 0.6248, 0.3831], ["Si", 0.6379, 0.3669, 0.3787], ["Si", 0.8868, 0.1266, 0.3799], ["Si", 0.6314, 0.8771, 0.3821], ["Si", 0.8771, 0.6255, 0.3832], ["Si", 0.0099, 0.2559, 0.3395], ["Si", 0.2486, 0.0015, 0.338], ["Si", 0.0009, 0.7492, 0.3393], ["Si", 0.2532, 0.5029, 0.3408], ["Si", 0.5036, 0.25, 0.3373], ["Si", 0.7526, 0.0044, 0.3388], ["Si", 0.5049, 0.7524, 0.3393], ["Si", 0.7534, 0.5041, 0.3385], ["Si", 0.125, 0.125, 0.2961], ["Si", 0.375, 0.375, 0.2961], ["Si", 0.125, 0.625, 0.2961], ["Si", 0.375, 0.875, 0.2961], ["Si", 0.625, 0.125, 0.2961], ["Si", 0.875, 0.375, 0.2961], ["Si", 0.625, 0.625, 0.2961], ["Si", 0.875, 0.875, 0.2961], ["Si", 0.0, 0.0, 0.2538], ["Si", 0.25, 0.25, 0.2538], ["Si", 0.0, 0.5, 0.2538], ["Si", 0.25, 0.75, 0.2538], ["Si", 0.5, 0.0, 0.2538], ["Si", 0.75, 0.25, 0.2538], ["Si", 0.5, 0.5, 0.2538], ["Si", 0.75, 0.75, 0.2538], ["Si", 0.125, 0.375, 0.2115], ["Si", 0.375, 0.125, 0.2115], ["Si", 0.125, 0.875, 0.2115], ["Si", 0.375, 0.625, 0.2115], ["Si", 0.625, 0.375, 0.2115], ["Si", 0.875, 0.125, 0.2115], ["Si", 0.625, 0.875, 0.2115], ["Si", 0.875, 0.625, 0.2115], ["Si", 0.0, 0.25, 0.1692], ["Si", 0.25, 0.0, 0.1692], ["Si", 0.0, 0.75, 0.1692], ["Si", 0.25, 0.5, 0.1692], ["Si", 0.5, 0.25, 0.1692], ["Si", 0.75, 0.0, 0.1692], ["Si", 0.5, 0.75, 0.1692], ["Si", 0.75, 0.5, 0.1692], ["Si", 0.125, 0.125, 0.1269], ["Si", 0.375, 0.375, 0.1269], ["Si", 0.125, 0.625, 0.1269], ["Si", 0.375, 0.875, 0.1269], ["Si", 0.625, 0.125, 0.1269], ["Si", 0.875, 0.375, 0.1269], ["Si", 0.625, 0.625, 0.1269], ["Si", 0.875, 0.875, 0.1269], ["Si", 0.9989, 0.9974, 0.0831], ["Si", 0.2605, 0.244, 0.0856], ["Si", 0.0012, 0.4962, 0.086], ["Si", 0.2521, 0.7506, 0.0837], ["Si", 0.5053, 0.9946, 0.0837], ["Si", 0.7495, 0.2507, 0.0832], ["Si", 0.4993, 0.4957, 0.0841], ["Si", 0.7533, 0.7497, 0.0836], ["Si", 0.1355, 0.3734, 0.0472], ["Si", 0.3832, 0.1189, 0.041], ["Si", 0.1241, 0.87, 0.0398], ["Si", 0.3791, 0.6245, 0.0419], ["Si", 0.6157, 0.3664, 0.0397], ["Si", 0.8732, 0.1242, 0.0403], ["Si", 0.6351, 0.8778, 0.0391], ["Si", 0.8739, 0.6138, 0.0428], ["Si", 0.0303, 0.2329, 0.0071], ["Si", 0.2365, 0.0169, 1.0], ["Si", 0.0198, 0.7135, 0.001], ["Si", 0.2342, 0.5129, 0.0024], ["Si", 0.5207, 0.2173, 0.9939], ["Si", 0.7433, 0.0184, 0.9926], ["Si", 0.5226, 0.7325, 0.0002], ["Si", 0.7218, 0.5131, 0.0015], ["O", 0.6986, 0.4615, 0.7481], ["O", 0.9616, 0.1426, 0.6025], ["La", 0.8854, 0.0727, 0.7447], ["Ca", 0.7161, 0.9931, 0.4731], ["O", 0.3427, 0.2717, 0.8686], ["O", 0.4543, 0.5514, 0.8752], ["La", 0.1989, 0.2701, 0.7072], ["La", 0.4624, 0.5757, 0.5262], ["La", 0.8929, 0.3702, 0.9107], ["La", 0.4972, 0.4424, 0.7285], ["La", 0.7693, 0.7295, 0.9211], ["O", 0.7125, 0.6869, 0.7944], ["La", 0.6286, 0.5353, 0.624], ["O", 0.7395, 0.2099, 0.467], ["O", 0.2648, 0.502, 0.5338], ["O", 0.6278, 0.1136, 0.9798], ["O", 0.7613, 0.4577, 0.9573], ["O", 0.4073, 0.8871, 0.8547], ["O", 0.7634, 0.1589, 0.6904], ["O", 0.469, 0.7785, 0.9557], ["O", 0.9152, 0.8331, 0.8725], ["La", 0.7732, 0.7958, 0.5592], ["O", 0.2971, 0.9872, 0.7723], ["O", 0.1535, 0.7048, 0.6798], ["Ca", 0.5351, 0.2636, 0.4801], ["La", 0.7664, 0.0379, 0.8588], ["La", 0.0568, 0.9281, 0.9186], ["O", 0.0418, 0.3978, 0.6863], ["O", 0.8574, 0.8921, 0.7047], ["O", 0.0974, 0.7957, 0.7633], ["O", 0.4353, 0.634, 0.5986], ["O", 0.2816, 0.2121, 0.4733], ["O", 0.9917, 0.5957, 0.8069], ["La", 0.4762, 0.9728, 0.9127], ["La", 0.8098, 0.4738, 0.8064], ["La", 0.4951, 0.8389, 0.6386], ["O", 0.0727, 0.1279, 0.893], ["O", 0.8382, 0.4805, 0.6343], ["O", 0.2304, 0.7437, 0.4699], ["La", 0.939, 0.1514, 0.5293], ["La", 0.533, 0.7212, 0.8334], ["Ca", 0.0343, 0.6183, 0.8747], ["O", 0.644, 0.8512, 0.8831], ["O", 0.5195, 0.0534, 0.4638], ["O", 0.4887, 0.3664, 0.8063], ["O", 0.5392, 0.6269, 0.6848], ["O", 0.0801, 0.0825, 0.7028], ["O", 0.4829, 0.3605, 0.538], ["La", 0.8235, 0.0022, 0.6398], ["La", 0.8259, 0.3784, 0.7007], ["O", 0.8346, 0.5627, 0.8806], ["O", 0.726, 0.743, 0.6319], ["La", 0.8115, 0.5073, 0.5072], ["O", 0.1638, 0.1185, 0.5451], ["O", 0.4582, 0.2514, 0.9497], ["O", 0.8953, 0.6155, 0.715], ["O", 0.5946, 0.3594, 0.6691], ["La", 0.1398, 0.9861, 0.6029], ["La", 0.0955, 0.5873, 0.739], ["O", 0.2275, 0.2761, 0.7854], ["La", 0.9488, 0.6787, 0.6463], ["O", 0.8, 0.9955, 0.5338], ["O", 0.0125, 0.3068, 0.9643], ["O", 0.0949, 0.5704, 0.6034], ["La", 0.2741, 0.5541, 0.6421], ["La", 0.2341, 0.9849, 0.4932], ["La", 0.2024, 0.9132, 0.7118], ["O", 0.9623, 0.7535, 0.9566], ["O", 0.399, 0.3748, 0.434], ["O", 0.5775, 0.4984, 0.4644], ["O", 0.4225, 0.2201, 0.7253], ["La", 0.2274, 0.8403, 0.8201], ["La", 0.0079, 0.3673, 0.611], ["O", 0.1325, 0.6191, 0.9882], ["O", 0.8752, 0.8879, 0.4335], ["O", 0.3122, 0.9574, 0.6469], ["O", 0.8799, 0.3803, 0.4374], ["La", 0.9015, 0.8036, 0.7984], ["O", 0.6622, 0.5978, 0.5511], ["O", 0.0386, 0.0355, 0.4661], ["O", 0.3378, 0.6628, 0.8022], ["O", 0.8024, 0.9682, 0.9497], ["O", 0.6193, 0.0078, 0.6193], ["O", 0.9616, 0.864, 0.6072], ["O", 0.5635, 0.91, 0.6994], ["O", 0.1012, 0.4107, 0.8769], ["La", 0.6963, 0.747, 0.7176], ["O", 0.2019, 0.8624, 0.5481], ["O", 0.2746, 0.9857, 0.9521], ["O", 0.0141, 0.5487, 0.47], ["O", 0.1776, 0.7614, 0.8904], ["O", 0.2834, 0.4738, 0.7131], ["La", 0.3063, 0.4572, 0.8266], ["O", 0.2373, 0.3368, 0.6234], ["La", 0.5538, 0.1409, 0.6738], ["La", 0.1193, 0.6575, 0.531], ["La", 0.4099, 0.1521, 0.7942], ["O", 0.3782, 0.8845, 0.4339], ["O", 0.1297, 0.1245, 0.9911], ["La", 0.0573, 0.2186, 0.8246], ["O", 0.7479, 0.9703, 0.7951], ["O", 0.7228, 0.757, 0.4737], ["O", 0.6342, 0.6334, 0.987], ["O", 0.7807, 0.2793, 0.8597], ["O", 0.2851, 0.4658, 0.9579], ["O", 0.9118, 0.6609, 0.5414], ["O", 0.993, 0.0256, 0.8088], ["Ca", 0.3315, 0.6495, 0.9233], ["La", 0.2866, 0.3054, 0.552], ["O", 0.5682, 0.1176, 0.8687], ["La", 0.5485, 0.3252, 0.8814], ["La", 0.2198, 0.2694, 0.9257], ["O", 0.92, 0.3582, 0.5423], ["O", 0.9198, 0.2966, 0.771]]}, "structure_after_r2scan": {"lattice_angstrom": [[10.88, 0.0, 0.0], [0.0, 10.88, 0.0], [0.0, 0.0, 32.151]], "sites_fractional": [["Si", 0.9835, 0.984, 0.4214], ["Si", 0.2825, 0.2696, 0.4257], ["Si", 0.9814, 0.4868, 0.4249], ["Si", 0.2768, 0.7668, 0.4251], ["Si", 0.4738, 0.9907, 0.4203], ["Si", 0.7768, 0.2702, 0.4219], ["Si", 0.5002, 0.4784, 0.4205], ["Si", 0.7664, 0.7756, 0.4253], ["Si", 0.1298, 0.3772, 0.386], ["Si", 0.3707, 0.129, 0.3781], ["Si", 0.1279, 0.869, 0.3826], ["Si", 0.3834, 0.6255, 0.3831], ["Si", 0.6327, 0.3701, 0.378], ["Si", 0.8814, 0.1276, 0.3796], ["Si", 0.6252, 0.8792, 0.3815], ["Si", 0.8726, 0.6267, 0.383], ["Si", 0.0077, 0.2551, 0.3393], ["Si", 0.2459, 0.9984, 0.3383], ["Si", 0.9993, 0.7488, 0.3393], ["Si", 0.2516, 0.5019, 0.3406], ["Si", 0.5016, 0.2491, 0.337], ["Si", 0.7502, 0.0034, 0.3384], ["Si", 0.5023, 0.7512, 0.3389], ["Si", 0.7523, 0.5038, 0.338], ["Si", 0.125, 0.125, 0.2961], ["Si", 0.375, 0.375, 0.2961], ["Si", 0.125, 0.625, 0.2961], ["Si", 0.375, 0.875, 0.2961], ["Si", 0.625, 0.125, 0.2961], ["Si", 0.875, 0.375, 0.2961], ["Si", 0.625, 0.625, 0.2961], ["Si", 0.875, 0.875, 0.2961], ["Si", 0.0, 0.0, 0.2538], ["Si", 0.25, 0.25, 0.2538], ["Si", 0.0, 0.5, 0.2538], ["Si", 0.25, 0.75, 0.2538], ["Si", 0.5, 0.0, 0.2538], ["Si", 0.75, 0.25, 0.2538], ["Si", 0.5, 0.5, 0.2538], ["Si", 0.75, 0.75, 0.2538], ["Si", 0.125, 0.375, 0.2115], ["Si", 0.375, 0.125, 0.2115], ["Si", 0.125, 0.875, 0.2115], ["Si", 0.375, 0.625, 0.2115], ["Si", 0.625, 0.375, 0.2115], ["Si", 0.875, 0.125, 0.2115], ["Si", 0.625, 0.875, 0.2115], ["Si", 0.875, 0.625, 0.2115], ["Si", 0.0, 0.25, 0.1692], ["Si", 0.25, 0.0, 0.1692], ["Si", 0.0, 0.75, 0.1692], ["Si", 0.25, 0.5, 0.1692], ["Si", 0.5, 0.25, 0.1692], ["Si", 0.75, 0.0, 0.1692], ["Si", 0.5, 0.75, 0.1692], ["Si", 0.75, 0.5, 0.1692], ["Si", 0.125, 0.125, 0.1269], ["Si", 0.375, 0.375, 0.1269], ["Si", 0.125, 0.625, 0.1269], ["Si", 0.375, 0.875, 0.1269], ["Si", 0.625, 0.125, 0.1269], ["Si", 0.875, 0.375, 0.1269], ["Si", 0.625, 0.625, 0.1269], ["Si", 0.875, 0.875, 0.1269], ["Si", 0.9968, 0.9993, 0.0839], ["Si", 0.2567, 0.2473, 0.0847], ["Si", 0.0018, 0.4956, 0.0852], ["Si", 0.2487, 0.752, 0.0831], ["Si", 0.502, 0.9973, 0.0844], ["Si", 0.7454, 0.2539, 0.0841], ["Si", 0.4944, 0.4996, 0.084], ["Si", 0.7541, 0.7479, 0.0843], ["Si", 0.1332, 0.3744, 0.0438], ["Si", 0.3759, 0.1173, 0.041], ["Si", 0.1143, 0.8698, 0.04], ["Si", 0.3758, 0.6284, 0.04], ["Si", 0.607, 0.3656, 0.041], ["Si", 0.8701, 0.1275, 0.0426], ["Si", 0.6341, 0.8789, 0.0424], ["Si", 0.87, 0.6099, 0.0426], ["Si", 0.0219, 0.2306, 0.0055], ["Si", 0.2282, 0.0131, 0.0003], ["Si", 0.0085, 0.714, 0.9999], ["Si", 0.2309, 0.5192, 0.9989], ["Si", 0.5129, 0.2152, 0.994], ["Si", 0.7383, 0.02, 0.9971], ["Si", 0.5272, 0.7398, 0.0009], ["Si", 0.7125, 0.5106, 0.0027], ["O", 0.6735, 0.4653, 0.7548], ["O", 0.9419, 0.1631, 0.6003], ["La", 0.8774, 0.0869, 0.7362], ["Ca", 0.7113, 0.0025, 0.4722], ["O", 0.3164, 0.3014, 0.8677], ["O", 0.4325, 0.5702, 0.8796], ["La", 0.18, 0.3057, 0.7045], ["La", 0.4406, 0.5801, 0.5276], ["La", 0.8643, 0.3801, 0.9101], ["La", 0.4723, 0.4849, 0.7326], ["La", 0.7456, 0.763, 0.9209], ["O", 0.6954, 0.707, 0.7963], ["La", 0.6038, 0.5722, 0.6273], ["O", 0.7266, 0.2163, 0.4662], ["O", 0.2421, 0.5091, 0.5421], ["O", 0.6228, 0.1121, 0.9819], ["O", 0.7325, 0.44, 0.9596], ["O", 0.3835, 0.855, 0.8716], ["O", 0.753, 0.1881, 0.686], ["O", 0.4935, 0.7973, 0.9556], ["O", 0.9016, 0.8409, 0.8744], ["La", 0.7577, 0.8042, 0.5554], ["O", 0.2701, 0.0223, 0.7855], ["O", 0.1263, 0.7393, 0.6808], ["Ca", 0.5184, 0.2642, 0.4834], ["La", 0.7238, 0.0664, 0.8411], ["La", 0.0352, 0.9426, 0.9215], ["O", 0.0147, 0.4292, 0.6871], ["O", 0.8303, 0.9191, 0.6918], ["O", 0.0809, 0.8297, 0.7655], ["O", 0.4133, 0.66, 0.5985], ["O", 0.2747, 0.2124, 0.4721], ["O", 0.9934, 0.62, 0.8124], ["La", 0.4688, 0.9973, 0.9121], ["La", 0.7997, 0.4925, 0.8077], ["La", 0.4694, 0.8724, 0.6373], ["O", 0.0876, 0.1202, 0.8878], ["O", 0.8117, 0.5233, 0.638], ["O", 0.2397, 0.7321, 0.472], ["La", 0.9251, 0.1701, 0.5286], ["La", 0.516, 0.7187, 0.8365], ["Ca", 0.004, 0.6392, 0.8829], ["O", 0.6351, 0.8947, 0.8791], ["O", 0.5126, 0.0529, 0.4645], ["O", 0.4588, 0.4117, 0.8094], ["O", 0.5252, 0.6709, 0.6897], ["O", 0.0812, 0.1026, 0.7086], ["O", 0.4608, 0.3673, 0.539], ["La", 0.784, 0.0333, 0.6285], ["La", 0.7997, 0.4081, 0.7033], ["O", 0.7993, 0.5789, 0.8827], ["O", 0.6841, 0.7881, 0.6245], ["La", 0.7867, 0.5178, 0.5038], ["O", 0.1501, 0.1277, 0.5449], ["O", 0.4512, 0.2425, 0.9487], ["O", 0.8753, 0.6503, 0.7236], ["O", 0.5727, 0.3992, 0.6731], ["La", 0.1111, 0.9932, 0.6026], ["La", 0.0796, 0.6159, 0.7406], ["O", 0.1984, 0.3288, 0.7847], ["La", 0.9181, 0.7203, 0.653], ["O", 0.7774, 0.0168, 0.5354], ["O", 0.988, 0.294, 0.9617], ["O", 0.0597, 0.6012, 0.6045], ["La", 0.2421, 0.5872, 0.6397], ["La", 0.2231, 0.9939, 0.4943], ["La", 0.207, 0.9393, 0.717], ["O", 0.9472, 0.7438, 0.9551], ["O", 0.3944, 0.3727, 0.4328], ["O", 0.5664, 0.4993, 0.4652], ["O", 0.3955, 0.2576, 0.7264], ["La", 0.2132, 0.8557, 0.8257], ["La", 0.9741, 0.4038, 0.6115], ["O", 0.1275, 0.6267, 0.9884], ["O", 0.8698, 0.8884, 0.4335], ["O", 0.2762, 0.9687, 0.6467], ["O", 0.8729, 0.3807, 0.4363], ["La", 0.8873, 0.817, 0.8014], ["O", 0.6417, 0.6052, 0.5505], ["O", 0.0276, 0.0408, 0.4657], ["O", 0.3259, 0.685, 0.8012], ["O", 0.8045, 0.9667, 0.956], ["O", 0.5694, 0.0559, 0.6196], ["O", 0.9278, 0.8816, 0.6027], ["O", 0.5155, 0.9545, 0.7005], ["O", 0.0637, 0.4099, 0.877], ["La", 0.6629, 0.8097, 0.7247], ["O", 0.1763, 0.8705, 0.547], ["O", 0.269, 0.9694, 0.9541], ["O", 0.0089, 0.5478, 0.4691], ["O", 0.1507, 0.7761, 0.8924], ["O", 0.2627, 0.5103, 0.709], ["La", 0.2648, 0.4887, 0.8315], ["O", 0.2049, 0.3611, 0.6258], ["La", 0.5364, 0.1765, 0.6788], ["La", 0.0995, 0.6651, 0.5298], ["La", 0.3808, 0.1986, 0.7973], ["O", 0.3695, 0.8874, 0.4339], ["O", 0.1225, 0.1223, 0.9889], ["La", 0.0405, 0.23, 0.8219], ["O", 0.7165, 0.9739, 0.7766], ["O", 0.7105, 0.7605, 0.4716], ["O", 0.6352, 0.6369, 0.9887], ["O", 0.7467, 0.2951, 0.8592], ["O", 0.2747, 0.4767, 0.9533], ["O", 0.8919, 0.6695, 0.5344], ["O", 0.9314, 0.0539, 0.8093], ["Ca", 0.3227, 0.7027, 0.9237], ["La", 0.2693, 0.312, 0.5584], ["O", 0.5236, 0.1401, 0.8564], ["La", 0.5221, 0.358, 0.8809], ["La", 0.1967, 0.2799, 0.924], ["O", 0.8921, 0.373, 0.5425], ["O", 0.9012, 0.3185, 0.7715]]}, "definitions": "The barrier for holes is the channel's valence edge less the insulator's, and that for electrons is the insulator's conduction edge less the channel's. By our own rule, the glass's valence edge passes over one filled level for every 20 anions, which in oxides usually puts it 0.2 to 0.7 eV under the highest, and with nitrogen can put it further. Its conduction edge passes over up to as many empty levels that are spread over fewer than ten atoms.", "run_times": ["r²SCAN and HSE06 on the channel's crystal in our DFT code (8 atoms): 26 s on 16 vCPUs (Intel Xeon).", "melt, quench and vibrations of the glass with PET-MAD, 6 runs (93 atoms): 1,670 to 1,795 s each on 4 vCPUs (AMD EPYC).", "r²SCAN relaxation of the glass in our DFT code, 6 runs (93 atoms): 299 to 1,258 s each on 16 vCPUs (AMD EPYC, Intel Xeon).", "levels of the glass in our DFT code, once with HSE06 and twice with dielectric-dependent PBE0, 6 runs (93 atoms): 325 to 815 s each on 16 vCPUs (AMD EPYC, Intel Xeon).", "melt and quench of the insulator on the channel with PET-MAD, 10 runs (202 atoms): 505 to 1,480 s each on 16 vCPUs (AMD EPYC, Intel Xeon).", "r²SCAN relaxation of the stack in our DFT code, 10 runs (202 atoms): 169 to 538 s each on 16 vCPUs (AMD EPYC, Intel Xeon)."]}